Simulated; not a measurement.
{"formula": "Ca3Ga3SbSi2O14", "space_group": "P321", "property": "Seebeck coefficient against doping and temperature", "of": {"carriers": "electrons"}, "method": {"name": "Boltzmann equation at a constant relaxation time, on HSE06's bands with spin–orbit coupling, as our own script fitted them to its levels and r²SCAN's", "program": "The DFT code and BoltzTraP2 26.3.1"}, "notes": ["BoltzTraP2 interpolated the bands from 51 k-points that symmetry leaves distinct, and misses further points near the edges by about 4 meV.", "Each mass is that of one parabolic band with as many electrons and the same conductivity or Seebeck coefficient.", "The values without an axis are for grains of all orientations side by side.", "While one sign of carrier conducts, the coefficient depends on how the relaxation time changes with energy, and not on its length. The second set of values has scattering in proportion to the density of states, which in doped crystals missed measurements by more, nearly always falling short, and sometimes had the wrong sign.", "The highest power factor is sought among the dopings of 10¹⁷ to 10²¹ per cm³ that give the coefficient the carriers' own sign, and leave the Fermi level within 0.5 eV of the gap.", "Doping only moves the Fermi level in the static crystal's bands, which is crude at 10²¹ per cm³. Phonon drag and polarons are left out, and whether the crystal can be so doped or so heated isn't calculated.", "The remaining notes are on the crystal's structure and ground state.", "The gap in r²SCAN is typically 20 to 30% too narrow, by our tests."], "caution": "Some of these results are doubtful; see the notes after them.", "structure": {"cell": {"a": 8.099, "c": 4.994}, "sites": [["Ca", "3e", 0.4265, 0, 0], ["Ga", "3f", 0.7467, 0, 0.5], ["Sb", "1a", 0, 0, 0], ["Si", "2d", "1/3", "2/3", 0.4512], ["O", "2d", "1/3", "2/3", 0.7712], ["O", "6g", 0.0857, 0.2256, 0.7661], ["O", "6g", 0.156, 0.68, 0.3128]], "relaxed_in": "r²SCAN", "starting_structure": "a calculated one from the Materials Cloud three-dimensional crystals database, as copied in the data set Massive Atomic Diversity"}, "values": {"net_doping_per_cm3": [1e+18, 1e+19, 1e+20, 1e+21], "seebeck_coefficient_microvolt_per_K": {"300 K": [-391, -201, -63, null], "600 K": [-481, -286, -116, null], "900 K": [-535, -338, -156, null]}, "seebeck_coefficient_with_scattering_by_density_of_states_microvolt_per_K": {"300 K": [-341, -158, -38, null], "600 K": [-431, -238, -77, null], "900 K": [-482, -286, -110, null]}, "seebeck_coefficient_by_axis_microvolt_per_K": {"a": {"300 K": [-391, -201, -62, null], "600 K": [-481, -286, -115, null], "900 K": [-534, -337, -155, null]}, "c": {"300 K": [-391, -202, -63, null], "600 K": [-482, -287, -117, null], "900 K": [-537, -341, -160, null]}}, "conductivity_over_relaxation_time_1e18_per_ohm_m_s": {"300 K": [0.061, 0.61, 5.7, null], "600 K": [0.059, 0.58, 5.5, null], "900 K": [0.056, 0.56, 5.3, null]}, "conductivity_over_relaxation_time_by_axis_1e18_per_ohm_m_s": {"a": {"300 K": [0.061, 0.6, 5.6, null], "600 K": [0.058, 0.58, 5.4, null], "900 K": [0.055, 0.55, 5.2, null]}, "c": {"300 K": [0.062, 0.62, 5.8, null], "600 K": [0.06, 0.6, 5.7, null], "900 K": [0.058, 0.58, 5.6, null]}}, "fermi_level_above_the_conduction_band_bottom_eV": {"300 K": [-0.05, 0.02, 0.16, null], "600 K": [-0.16, -0.03, 0.15, null], "900 K": [-0.29, -0.11, 0.12, null]}, "conductivity_mass_in_electron_masses": {"300 K": [0.46, 0.46, 0.5, null], "600 K": [0.48, 0.48, 0.51, null], "900 K": [0.5, 0.5, 0.53, null]}, "seebeck_mass_in_electron_masses": {"300 K": [0.45, 0.45, 0.46, null], "600 K": [0.46, 0.46, 0.46, null], "900 K": [0.46, 0.46, 0.47, null]}, "highest_power_factor_over_relaxation_time_1e10_W_per_m_K2_s": {"300 K": 2.8, "600 K": 7.5, "900 K": 13}, "doping_at_that_power_factor_per_cm3": {"300 K": 3e+19, "600 K": 7e+19, "900 K": 1e+20}, "seebeck_coefficient_at_that_power_factor_microvolt_per_K": {"300 K": -130, "600 K": -135, "900 K": -141}, "gap_of_these_bands_eV": 5.51}, "ground_state": {"method": "r²SCAN", "program": "dft", "energy_above_hull_meV_per_atom": 0, "magnetic_order": "none"}, "notes_on_the_results": {"notes": ["The bands are r²SCAN's, corrected by a fit to HSE06's own levels at 36 k-points. Near the edges the fit misses a point that is left out of it by about 2 meV, on average.", "The bands have a gap of 5.51 eV, against a gap of 4.42 eV in r²SCAN with spin–orbit coupling.", "Within 0.3 eV of their bottom, the conduction bands have minima at Γ (one valley).", "A null Seebeck coefficient at one doping is where the Fermi level would lie over 0.5 eV beyond the gap, which wasn't calculated."], "on_the_method": {"known_error": "In our only tests with gaps over 1 eV in r²SCAN, on three oxides and TiCoSb, whose gaps reach 2.2 eV, it fell short of all 14 measured coefficients, typically by a third."}}, "run_times": {"this_property": ["r²SCAN+SOC single point with band energies, 6 runs (23 atoms, 36 k-points): from 24 s (bands at 3 k-points) to 91 s (bands at 52 k-points) on 16 vCPUs (AMD EPYC), summing to 4.3 min.", "Gaussian-process model of a hybrid's correction to the bands, 3 runs: 2 s each on 4 vCPUs (AMD EPYC), summing to 6 s.", "HSE06+SOC single point with band energies, 3 runs (23 atoms, 16 k-points, light settings): from 3.0 min (bands at 9 k-points) to 4.3 min (bands at 12 k-points) on 32 vCPUs (AMD EPYC), summing to 10 min.", "BoltzTraP2, band interpolation and Boltzmann transport (23 atoms, 34 bands, 51 irreducible k-points): 10 s on 4 vCPUs (AMD EPYC).", "BoltzTraP2, band interpolation and search for valleys (23 atoms, 34 bands, 51 irreducible k-points): 4 s on 4 vCPUs (AMD EPYC).", "Together these used 6.7 vCPU-hours."]}}